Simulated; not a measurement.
{"material": "amorphous La₂Si₂O₇ on Si", "family": "amorphous insulators on silicon, germanium and other cubic channels", "design": {"channel": "Si", "host": "Si", "guest": "La", "share": 0.5, "nitrogen": 0}, "what": "one periodic stack of amorphous La₂Si₂O₇ and Si(001), with two interfaces", "formula": "La20O86Si108", "method": "A stack is periodic, with two abrupt interfaces on Si(001), and has no native oxide, interlayer, hydrogen or fixed charge. The insulator has just enough extra anions to take the electrons of the faces' cut bonds. The insulator was melted and quenched between the faces by the learned potential PET-MAD, with every mass set to 25 u, under restraints that keep the channel whole, its back bonds free of anions, the anions apart and the film unpolarised. Then r²SCAN relaxed it for up to about eight steps at one k-point, with the channel's inner planes held, and lined up the two sides by the potentials at their atoms. The insulator's edges are medians over 6 cells of the glass alone, which PET-MAD quenched and r²SCAN relaxed. They are from PBE0 with 1/ε∞ of exact exchange, in one snapshot of PET-MAD's zero-point and 300 K vibrations. The channel's edges are HSE06's at r²SCAN's lattice, with the valence edge raised as spin–orbit coupling raises r²SCAN's. The code is our DFT code, but for the channel's lattice and spin–orbit shift and the glass's ε∞, which are VASP's.", "check_against_measurements": {"summary": "This method failed its check, against internal photoemission from one group on 12 channels and photoemission from seven groups on silicon. Between channels, a change in the insulator's conduction edge over the channel's valence edge was 0.68 eV off (root mean square), where 0.5 was allowed and predicting no change gives 0.70. A change of insulator was 0.69 eV off for electrons, against 0.64, and 0.87 for holes, against 0.92. Without silica, both were about twice as far off as predicting no change. Against internal photoemission, the conduction edges of insulators other than silica lay 0.5 eV too low on silicon, on average, and 0.5 eV too high on germanium. Barriers for holes were 0.7 eV too high on average, and Al₂O₃'s and HfO₂'s on silicon 0.9 to 2.3 eV too high. Nine of the alloy channels weren't compared, SiGe among them. The channel's gap, which the barrier for electrons subtracts, is unchecked, as are the density, the permittivity and the bonds.", "properties": {}}, "caveats": ["The potential feels no long-range field, and it sets where the ions near the interface end up, and so the interface's dipole. Melting eight pairs again in r²SCAN moved their mean barriers by up to 0.7 eV, and the standard errors leave that out.", "A stack has a gap if r²SCAN gives it over 0.3 eV at its one k-point. The others are averaged in, and the mean is unsound if they are the majority.", "By our own rule, a cell is partly crystallised if its cations' strongest Bragg peak is over half a perfect crystal's. Glassy ones have 0.15 to 0.4 of it, and some lie between.", "The hybrid's gaps of these glasses can miss those of real films by about 2 eV either way. Silica's is 9.9 eV against a measured 8.9 (Afanas'ev and Stesmans, 2000)."], "against_photoemission": "This very pair wasn't compared. In the check's AlLaO₃ on Si, the insulator's conduction edge over the channel's valence edge is within 0.1 eV of one group's measured value, and the barrier for holes is 0.36 eV above what follows from that group's gap of the insulator. In the check's Si₀.₆Hf₀.₄O₂ on Si, the insulator's conduction edge over the channel's valence edge is 0.28 eV above one group's measured value, and the barrier for holes is 1.22 eV above one group's measured value. In the check's LaLuO₃ on Si, the insulator's conduction edge over the channel's valence edge is 0.12 eV below one group's measured value, and the barrier for holes is 0.21 eV above what follows from that group's gap of the insulator. In the check's LaScO₃ on Si, the insulator's conduction edge over the channel's valence edge is 0.18 eV below one group's measured value, and the barrier for holes is within 0.1 eV of what follows from that group's gap of the insulator. In the check's SiO₂ on Si, the insulator's conduction edge over the channel's valence edge is 0.11 eV below the median of 3 series of measurements (whose values span 0.2 eV), and the barrier for holes is 1.13 eV above the median of 5 series of measurements (whose values span 0.5 eV). This design may miss by another amount.", "this_stack": {"electron_barrier_ev": 2.143, "hole_barrier_ev": 3.499, "r2scan_gap_at_one_k_point_ev": 1.228}, "mean_of_all_stacks": {"electron_barrier_ev": 2.336, "hole_barrier_ev": 3.301, "percent_with_a_gap": 80.0}, "partly_crystallised": false, "strongest_bragg_peak_of_the_cations": 0.183, "mean_atom_of_the_channel_faces": {"bonds_to_insulator_anions": 2.0, "bonds_to_insulator_cations": 0.0, "bonds_along_the_face": 0.0, "share_with_under_four_bonds": 0.0}, "largest_force_left_ev_angstrom": 0.138, "quench_ps": 13.8, "structure_from_learned_potential": {"lattice_angstrom": [[10.88, 0.0, 0.0], [0.0, 10.88, 0.0], [0.0, 0.0, 31.477]], "sites_fractional": [["Si", 0.0185, 0.0129, 0.4235], ["Si", 0.2209, 0.2173, 0.4325], ["Si", 0.9871, 0.4713, 0.4343], ["Si", 0.2662, 0.781, 0.4382], ["Si", 0.48, 0.9825, 0.4308], ["Si", 0.7721, 0.2754, 0.4302], ["Si", 0.5149, 0.5231, 0.4322], ["Si", 0.7367, 0.7225, 0.4321], ["Si", 0.1219, 0.3659, 0.3893], ["Si", 0.3741, 0.1255, 0.3894], ["Si", 0.1316, 0.8704, 0.3864], ["Si", 0.3686, 0.6311, 0.3926], ["Si", 0.6245, 0.3801, 0.3893], ["Si", 0.8733, 0.1293, 0.3872], ["Si", 0.6268, 0.871, 0.391], ["Si", 0.8811, 0.6172, 0.3906], ["Si", 0.9997, 0.2492, 0.3439], ["Si", 0.2525, 0.0011, 0.3446], ["Si", 0.9994, 0.7468, 0.3462], ["Si", 0.249, 0.499, 0.3482], ["Si", 0.5001, 0.2516, 0.3468], ["Si", 0.748, 0.9982, 0.3465], ["Si", 0.4978, 0.7492, 0.3468], ["Si", 0.7511, 0.5014, 0.3455], ["Si", 0.125, 0.125, 0.3024], ["Si", 0.375, 0.375, 0.3024], ["Si", 0.125, 0.625, 0.3024], ["Si", 0.375, 0.875, 0.3024], ["Si", 0.625, 0.125, 0.3024], ["Si", 0.875, 0.375, 0.3024], ["Si", 0.625, 0.625, 0.3024], ["Si", 0.875, 0.875, 0.3024], ["Si", 0.0, 0.0, 0.2592], ["Si", 0.25, 0.25, 0.2592], ["Si", 0.0, 0.5, 0.2592], ["Si", 0.25, 0.75, 0.2592], ["Si", 0.5, 0.0, 0.2592], ["Si", 0.75, 0.25, 0.2592], ["Si", 0.5, 0.5, 0.2592], ["Si", 0.75, 0.75, 0.2592], ["Si", 0.125, 0.375, 0.216], ["Si", 0.375, 0.125, 0.216], ["Si", 0.125, 0.875, 0.216], ["Si", 0.375, 0.625, 0.216], ["Si", 0.625, 0.375, 0.216], ["Si", 0.875, 0.125, 0.216], ["Si", 0.625, 0.875, 0.216], ["Si", 0.875, 0.625, 0.216], ["Si", 0.0, 0.25, 0.1728], ["Si", 0.25, 0.0, 0.1728], ["Si", 0.0, 0.75, 0.1728], ["Si", 0.25, 0.5, 0.1728], ["Si", 0.5, 0.25, 0.1728], ["Si", 0.75, 0.0, 0.1728], ["Si", 0.5, 0.75, 0.1728], ["Si", 0.75, 0.5, 0.1728], ["Si", 0.125, 0.125, 0.1296], ["Si", 0.375, 0.375, 0.1296], ["Si", 0.125, 0.625, 0.1296], ["Si", 0.375, 0.875, 0.1296], ["Si", 0.625, 0.125, 0.1296], ["Si", 0.875, 0.375, 0.1296], ["Si", 0.625, 0.625, 0.1296], ["Si", 0.875, 0.875, 0.1296], ["Si", 0.0029, 0.9983, 0.0842], ["Si", 0.2526, 0.2486, 0.0845], ["Si", 0.0018, 0.5007, 0.0865], ["Si", 0.2494, 0.7509, 0.0856], ["Si", 0.5014, 0.0, 0.0846], ["Si", 0.7566, 0.2452, 0.0885], ["Si", 0.4999, 0.5014, 0.0857], ["Si", 0.7501, 0.751, 0.0841], ["Si", 0.1247, 0.3758, 0.0427], ["Si", 0.3861, 0.1326, 0.039], ["Si", 0.135, 0.8811, 0.039], ["Si", 0.3698, 0.6222, 0.0419], ["Si", 0.6443, 0.3825, 0.0482], ["Si", 0.8764, 0.1246, 0.0421], ["Si", 0.6232, 0.8737, 0.039], ["Si", 0.8838, 0.629, 0.0416], ["Si", 0.9847, 0.2673, 0.9997], ["Si", 0.2855, 0.982, 0.9946], ["Si", 0.0295, 0.7332, 0.9979], ["Si", 0.2254, 0.5181, 0.9976], ["Si", 0.5475, 0.2532, 0.0023], ["Si", 0.7299, 0.0278, 0.9976], ["Si", 0.4754, 0.7567, 0.9973], ["Si", 0.7827, 0.4776, 0.0007], ["La", 0.6505, 0.0075, 0.7359], ["La", 0.0686, 0.0741, 0.6541], ["O", 0.9924, 0.2262, 0.6138], ["O", 0.9647, 0.9388, 0.4647], ["O", 0.9664, 0.5081, 0.8254], ["O", 0.8032, 0.1433, 0.692], ["O", 0.1272, 0.891, 0.8937], ["O", 0.2867, 0.3838, 0.7123], ["O", 0.0129, 0.6794, 0.8754], ["O", 0.4396, 0.2382, 0.6406], ["Si", 0.9943, 0.5258, 0.7735], ["Si", 0.6724, 0.2942, 0.7746], ["O", 0.4062, 0.8168, 0.6064], ["Si", 0.166, 0.0874, 0.7883], ["O", 0.6237, 0.1409, 0.5453], ["O", 0.7249, 0.2019, 0.617], ["Si", 0.0045, 0.8138, 0.9005], ["O", 0.5255, 0.6818, 0.9568], ["O", 0.2247, 0.2135, 0.7685], ["O", 0.8178, 0.243, 0.779], ["O", 0.7519, 0.9866, 0.4997], ["La", 0.4121, 0.2278, 0.8299], ["O", 0.2541, 0.039, 0.9478], ["O", 0.2964, 0.5367, 0.815], ["O", 0.7103, 0.5052, 0.6543], ["O", 0.7041, 0.2112, 0.4707], ["O", 0.6134, 0.0204, 0.6593], ["Si", 0.6529, 0.0946, 0.4972], ["O", 0.099, 0.4212, 0.7611], ["O", 0.017, 0.8508, 0.6704], ["O", 0.212, 0.759, 0.4854], ["La", 0.4953, 0.4128, 0.6726], ["O", 0.8475, 0.7084, 0.8082], ["O", 0.367, 0.7587, 0.8007], ["O", 0.4281, 0.6237, 0.5541], ["O", 0.7742, 0.9771, 0.9522], ["O", 0.531, 0.6111, 0.8368], ["La", 0.9568, 0.8444, 0.7694], ["O", 0.0496, 0.2089, 0.9586], ["O", 0.0635, 0.6556, 0.7641], ["O", 0.3968, 0.5948, 0.6383], ["Si", 0.2841, 0.9289, 0.7198], ["O", 0.1245, 0.1034, 0.445], ["O", 0.7996, 0.0045, 0.7956], ["O", 0.0053, 0.4214, 0.5625], ["O", 0.2634, 0.4595, 0.9521], ["Si", 0.4592, 0.6783, 0.6016], ["O", 0.2709, 0.3604, 0.5537], ["O", 0.0674, 0.5186, 0.4732], ["La", 0.1401, 0.9474, 0.5288], ["O", 0.8814, 0.371, 0.9857], ["O", 0.1697, 0.976, 0.7522], ["O", 0.5813, 0.1751, 0.7788], ["Si", 0.9845, 0.2733, 0.5656], ["O", 0.5132, 0.3343, 0.9607], ["O", 0.5925, 0.8106, 0.7673], ["O", 0.087, 0.2028, 0.5356], ["O", 0.6325, 0.3873, 0.8117], ["Si", 0.743, 0.6181, 0.6238], ["La", 0.4187, 0.0634, 0.6137], ["La", 0.8675, 0.3674, 0.6871], ["O", 0.4587, 0.1201, 0.8896], ["O", 0.2613, 0.2667, 0.4791], ["La", 0.2827, 0.5903, 0.7412], ["O", 0.8479, 0.2417, 0.5469], ["O", 0.6473, 0.3776, 0.5631], ["O", 0.1625, 0.9469, 0.5995], ["La", 0.6126, 0.5489, 0.5275], ["O", 0.26, 0.7873, 0.7086], ["O", 0.844, 0.9784, 0.6355], ["Si", 0.8616, 0.8871, 0.4988], ["O", 0.3342, 0.6755, 0.8811], ["O", 0.8722, 0.5077, 0.7457], ["O", 0.3815, 0.8687, 0.9793], ["O", 0.8388, 0.5853, 0.5846], ["O", 0.873, 0.3759, 0.448], ["O", 0.3755, 0.8839, 0.4458], ["Si", 0.171, 0.3143, 0.7327], ["La", 0.6793, 0.0234, 0.8772], ["O", 0.6147, 0.6635, 0.5994], ["Si", 0.8692, 0.8549, 0.6659], ["La", 0.199, 0.7631, 0.6335], ["Si", 0.8724, 0.1307, 0.8073], ["O", 0.1811, 0.2764, 0.8803], ["O", 0.4836, 0.5581, 0.7327], ["La", 0.5606, 0.505, 0.9061], ["O", 0.9859, 0.5038, 0.6445], ["O", 0.7952, 0.7637, 0.4786], ["La", 0.2257, 0.5431, 0.522], ["O", 0.9737, 0.7794, 0.9515], ["O", 0.6301, 0.1364, 0.9856], ["Si", 0.4691, 0.8639, 0.7882], ["O", 0.778, 0.6026, 0.8799], ["O", 0.6648, 0.3592, 0.7282], ["O", 0.5301, 0.0439, 0.475], ["O", 0.4918, 0.9573, 0.8264], ["Si", 0.711, 0.2471, 0.5679], ["O", 0.0169, 0.0966, 0.7949], ["O", 0.1271, 0.6267, 0.9833], ["O", 0.095, 0.6328, 0.5814], ["Si", 0.9842, 0.5384, 0.5952], ["La", 0.058, 0.1092, 0.8946], ["Si", 0.3875, 0.6413, 0.8348], ["La", 0.653, 0.583, 0.7725], ["Si", 0.8903, 0.6254, 0.8486], ["O", 0.0725, 0.2471, 0.7031], ["La", 0.3282, 0.2498, 0.9373], ["O", 0.8823, 0.8809, 0.8837], ["O", 0.4093, 0.9475, 0.748], ["O", 0.7218, 0.5352, 0.9592], ["Si", 0.7426, 0.0868, 0.6495], ["O", 0.4633, 0.4832, 0.4782], ["O", 0.868, 0.1541, 0.8576], ["La", 0.7342, 0.7575, 0.9384], ["O", 0.3019, 0.1073, 0.5441], ["O", 0.4031, 0.3851, 0.8802], ["O", 0.6308, 0.6206, 0.4479], ["O", 0.5877, 0.864, 0.9012], ["La", 0.1879, 0.4893, 0.8796], ["O", 0.8013, 0.7367, 0.647], ["O", 0.9409, 0.8729, 0.5405], ["O", 0.2368, 0.0597, 0.8313], ["La", 0.3681, 0.9087, 0.8924], ["O", 0.2796, 0.0096, 0.6771], ["O", 0.8191, 0.8745, 0.7142], ["Si", 0.2394, 0.2356, 0.5303]]}, "structure_after_r2scan": {"lattice_angstrom": [[10.88, 0.0, 0.0], [0.0, 10.88, 0.0], [0.0, 0.0, 31.477]], "sites_fractional": [["Si", 0.0179, 0.015, 0.423], ["Si", 0.222, 0.2161, 0.4321], ["Si", 0.9842, 0.4714, 0.4343], ["Si", 0.2635, 0.7816, 0.4383], ["Si", 0.4773, 0.9811, 0.4303], ["Si", 0.7698, 0.2773, 0.4297], ["Si", 0.516, 0.5243, 0.4319], ["Si", 0.7345, 0.7228, 0.4324], ["Si", 0.1221, 0.3668, 0.3901], ["Si", 0.3742, 0.1252, 0.3889], ["Si", 0.1298, 0.871, 0.3865], ["Si", 0.3676, 0.6317, 0.3933], ["Si", 0.6236, 0.3816, 0.3889], ["Si", 0.8718, 0.1305, 0.3874], ["Si", 0.6257, 0.8711, 0.3912], ["Si", 0.8795, 0.6186, 0.3909], ["Si", 0.0002, 0.2498, 0.3441], ["Si", 0.2519, 0.0005, 0.3444], ["Si", 0.9987, 0.7467, 0.346], ["Si", 0.2491, 0.4991, 0.3482], ["Si", 0.5005, 0.2517, 0.3463], ["Si", 0.7478, 0.9981, 0.3464], ["Si", 0.4972, 0.7489, 0.3468], ["Si", 0.7514, 0.502, 0.3453], ["Si", 0.125, 0.125, 0.3024], ["Si", 0.375, 0.375, 0.3024], ["Si", 0.125, 0.625, 0.3024], ["Si", 0.375, 0.875, 0.3024], ["Si", 0.625, 0.125, 0.3024], ["Si", 0.875, 0.375, 0.3024], ["Si", 0.625, 0.625, 0.3024], ["Si", 0.875, 0.875, 0.3024], ["Si", 0.0, 0.0, 0.2592], ["Si", 0.25, 0.25, 0.2592], ["Si", 0.0, 0.5, 0.2592], ["Si", 0.25, 0.75, 0.2592], ["Si", 0.5, 0.0, 0.2592], ["Si", 0.75, 0.25, 0.2592], ["Si", 0.5, 0.5, 0.2592], ["Si", 0.75, 0.75, 0.2592], ["Si", 0.125, 0.375, 0.216], ["Si", 0.375, 0.125, 0.216], ["Si", 0.125, 0.875, 0.216], ["Si", 0.375, 0.625, 0.216], ["Si", 0.625, 0.375, 0.216], ["Si", 0.875, 0.125, 0.216], ["Si", 0.625, 0.875, 0.216], ["Si", 0.875, 0.625, 0.216], ["Si", 0.0, 0.25, 0.1728], ["Si", 0.25, 0.0, 0.1728], ["Si", 0.0, 0.75, 0.1728], ["Si", 0.25, 0.5, 0.1728], ["Si", 0.5, 0.25, 0.1728], ["Si", 0.75, 0.0, 0.1728], ["Si", 0.5, 0.75, 0.1728], ["Si", 0.75, 0.5, 0.1728], ["Si", 0.125, 0.125, 0.1296], ["Si", 0.375, 0.375, 0.1296], ["Si", 0.125, 0.625, 0.1296], ["Si", 0.375, 0.875, 0.1296], ["Si", 0.625, 0.125, 0.1296], ["Si", 0.875, 0.375, 0.1296], ["Si", 0.625, 0.625, 0.1296], ["Si", 0.875, 0.875, 0.1296], ["Si", 0.001, 0.9998, 0.0849], ["Si", 0.2515, 0.249, 0.085], ["Si", 0.0001, 0.5018, 0.0876], ["Si", 0.2476, 0.7513, 0.0858], ["Si", 0.5004, 0.9996, 0.0847], ["Si", 0.755, 0.2462, 0.0888], ["Si", 0.4986, 0.5018, 0.0864], ["Si", 0.7475, 0.7524, 0.0846], ["Si", 0.121, 0.3755, 0.0444], ["Si", 0.3827, 0.1311, 0.0397], ["Si", 0.129, 0.8806, 0.0397], ["Si", 0.3667, 0.6203, 0.0427], ["Si", 0.6402, 0.3822, 0.0488], ["Si", 0.8745, 0.1251, 0.0427], ["Si", 0.6195, 0.8719, 0.0387], ["Si", 0.8801, 0.6288, 0.0434], ["Si", 0.9809, 0.2702, 0.0012], ["Si", 0.279, 0.9804, 0.9963], ["Si", 0.0229, 0.7321, 0.9994], ["Si", 0.2187, 0.5184, 0.9999], ["Si", 0.5435, 0.2504, 0.0037], ["Si", 0.7285, 0.0277, 0.9989], ["Si", 0.4676, 0.7541, 0.9974], ["Si", 0.7793, 0.479, 0.0026], ["La", 0.6357, 0.0061, 0.738], ["La", 0.0523, 0.0686, 0.6555], ["O", 0.9946, 0.2153, 0.6113], ["O", 0.9652, 0.941, 0.4644], ["O", 0.9519, 0.5032, 0.8284], ["O", 0.7886, 0.1376, 0.6934], ["O", 0.1023, 0.8971, 0.8946], ["O", 0.266, 0.3797, 0.7136], ["O", 0.9986, 0.676, 0.8777], ["O", 0.4271, 0.229, 0.6457], ["Si", 0.977, 0.5198, 0.7765], ["Si", 0.6582, 0.2893, 0.7799], ["O", 0.3982, 0.8153, 0.6102], ["Si", 0.1549, 0.0843, 0.7916], ["O", 0.6198, 0.1399, 0.5443], ["O", 0.7181, 0.1922, 0.6173], ["Si", 0.9854, 0.8117, 0.902], ["O", 0.5142, 0.6786, 0.9564], ["O", 0.2103, 0.2104, 0.7706], ["O", 0.8058, 0.2424, 0.7825], ["O", 0.7515, 0.9917, 0.4972], ["La", 0.3917, 0.245, 0.8311], ["O", 0.2463, 0.038, 0.9496], ["O", 0.2855, 0.5275, 0.8179], ["O", 0.6932, 0.498, 0.6585], ["O", 0.698, 0.2159, 0.47], ["O", 0.5993, 0.0159, 0.6614], ["Si", 0.6496, 0.0972, 0.496], ["O", 0.078, 0.4136, 0.7626], ["O", 0.0018, 0.8433, 0.6733], ["O", 0.2086, 0.7595, 0.4858], ["La", 0.4761, 0.4079, 0.6755], ["O", 0.833, 0.7034, 0.8102], ["O", 0.3517, 0.7482, 0.7993], ["O", 0.4125, 0.6239, 0.5567], ["O", 0.7759, 0.9786, 0.9538], ["O", 0.5155, 0.6139, 0.8404], ["La", 0.9431, 0.838, 0.7707], ["O", 0.0475, 0.2139, 0.9598], ["O", 0.0485, 0.6486, 0.7672], ["O", 0.3795, 0.5933, 0.6409], ["Si", 0.2672, 0.9241, 0.7231], ["O", 0.1241, 0.1039, 0.4448], ["O", 0.7906, 0.0022, 0.7965], ["O", 0.9973, 0.4209, 0.5649], ["O", 0.2536, 0.4569, 0.9546], ["Si", 0.4458, 0.6751, 0.6044], ["O", 0.2645, 0.3654, 0.5526], ["O", 0.0599, 0.5187, 0.4744], ["La", 0.135, 0.9514, 0.5295], ["O", 0.8786, 0.3743, 0.9864], ["O", 0.1538, 0.9717, 0.756], ["O", 0.5719, 0.1675, 0.7867], ["Si", 0.9802, 0.2716, 0.5647], ["O", 0.5077, 0.3303, 0.9619], ["O", 0.578, 0.8034, 0.7662], ["O", 0.0816, 0.2098, 0.5322], ["O", 0.6176, 0.3852, 0.8163], ["Si", 0.7273, 0.6099, 0.6275], ["La", 0.4033, 0.0567, 0.6164], ["La", 0.848, 0.3604, 0.6923], ["O", 0.4459, 0.1256, 0.8875], ["O", 0.2664, 0.2615, 0.4787], ["La", 0.2645, 0.5834, 0.7441], ["O", 0.842, 0.2407, 0.5474], ["O", 0.6413, 0.374, 0.5669], ["O", 0.1567, 0.9447, 0.601], ["La", 0.596, 0.5413, 0.5298], ["O", 0.2433, 0.782, 0.7124], ["O", 0.8289, 0.9695, 0.6375], ["Si", 0.8598, 0.891, 0.4977], ["O", 0.3094, 0.6831, 0.8805], ["O", 0.8525, 0.5036, 0.7498], ["O", 0.3713, 0.8651, 0.9809], ["O", 0.8257, 0.5788, 0.589], ["O", 0.8707, 0.3761, 0.4483], ["O", 0.3729, 0.8841, 0.4464], ["Si", 0.1525, 0.308, 0.7344], ["La", 0.6552, 0.0249, 0.8745], ["O", 0.6001, 0.6551, 0.6027], ["Si", 0.8539, 0.8475, 0.6686], ["La", 0.1893, 0.7628, 0.637], ["Si", 0.8607, 0.1282, 0.8101], ["O", 0.1729, 0.2793, 0.8806], ["O", 0.4656, 0.5472, 0.7365], ["La", 0.5618, 0.4982, 0.9073], ["O", 0.9676, 0.4884, 0.6483], ["O", 0.7952, 0.7668, 0.4782], ["La", 0.2043, 0.5497, 0.5262], ["O", 0.9628, 0.7768, 0.9534], ["O", 0.629, 0.1365, 0.9869], ["Si", 0.4553, 0.8537, 0.7885], ["O", 0.7631, 0.5952, 0.8813], ["O", 0.6445, 0.349, 0.7328], ["O", 0.5272, 0.0435, 0.4743], ["O", 0.4832, 0.9367, 0.8289], ["Si", 0.7055, 0.2429, 0.5688], ["O", 0.0078, 0.0993, 0.8012], ["O", 0.122, 0.6272, 0.9847], ["O", 0.0796, 0.6299, 0.5883], ["Si", 0.9699, 0.5315, 0.5997], ["La", 0.0443, 0.1134, 0.8959], ["Si", 0.3712, 0.6389, 0.8366], ["La", 0.636, 0.5795, 0.775], ["Si", 0.8761, 0.6217, 0.8508], ["O", 0.0544, 0.2369, 0.7057], ["La", 0.3203, 0.2495, 0.9387], ["O", 0.8571, 0.8661, 0.8852], ["O", 0.3938, 0.9442, 0.7506], ["O", 0.7159, 0.5409, 0.9622], ["Si", 0.7292, 0.0796, 0.6508], ["O", 0.4645, 0.4787, 0.4774], ["O", 0.8498, 0.1499, 0.8606], ["La", 0.72, 0.7643, 0.9398], ["O", 0.2934, 0.1119, 0.5469], ["O", 0.3931, 0.3908, 0.8835], ["O", 0.6297, 0.6215, 0.4492], ["O", 0.5667, 0.8783, 0.9081], ["La", 0.1741, 0.4922, 0.8833], ["O", 0.7836, 0.7284, 0.6516], ["O", 0.9366, 0.8787, 0.5401], ["O", 0.2288, 0.057, 0.8339], ["La", 0.3513, 0.9102, 0.8927], ["O", 0.2613, 0.0029, 0.6802], ["O", 0.8032, 0.8719, 0.7166], ["Si", 0.2353, 0.2391, 0.5297]]}, "definitions": "The barrier for holes is the channel's valence edge less the insulator's, and that for electrons is the insulator's conduction edge less the channel's. By our own rule, the glass's valence edge passes over one filled level for every 20 anions, which in oxides usually puts it 0.2 to 0.7 eV under the highest, and with nitrogen can put it further. Its conduction edge passes over up to as many empty levels that are spread over fewer than ten atoms.", "run_times": ["r²SCAN and HSE06 on the channel's crystal in our DFT code (8 atoms): 26 s on 16 vCPUs (Intel Xeon).", "melt, quench and vibrations of the glass with PET-MAD, 6 runs (99 atoms): 2,179 to 2,580 s each on 4 vCPUs (AMD EPYC).", "r²SCAN relaxation of the glass in our DFT code, 6 runs (99 atoms): 121 to 336 s each on 16 vCPUs (AMD EPYC, Intel Xeon).", "levels of the glass in our DFT code, once with HSE06 and twice with dielectric-dependent PBE0, 6 runs (99 atoms): 197 to 767 s each on 16 vCPUs (AMD EPYC, Intel Xeon).", "melt and quench of the insulator on the channel with PET-MAD, 10 runs (214 atoms): 912 to 1,301 s each on 16 vCPUs (AMD EPYC).", "r²SCAN relaxation of the stack in our DFT code, 10 runs (214 atoms): 134 to 313 s each on 16 vCPUs (AMD EPYC, Intel Xeon)."]}